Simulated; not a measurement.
{"formula": "Zr3Ni3Bi4", "space_group": "I-43d", "property": "effective masses", "method": {"name": "r²SCAN without spin–orbit coupling or phonons, as the bare bands' conductivity masses, averaged over each edge's carriers at 300 K", "program": "The DFT code and BoltzTraP2 26.3.1", "known_error": "We have no test on the edges of a gap that may lie between d levels, whose masses depend strongly on the functional."}, "notes": ["The distance to the next band is the least at one k-point, among the states within 0.1 eV of the edge.", "Spin–orbit coupling on its heavy atoms can change the masses markedly.", "Spin–orbit coupling splits a degenerate valence top, and in our tests on nine cubic crystals made the holes' density-of-states mass 1.8 times lighter.", "Coordinates of k are in the reciprocal axes of the conventional cell.", "The remaining notes are on the crystal's structure and ground state.", "Without spin–orbit coupling, the gap in r²SCAN of a compound of Pb, Bi or Po can be far wider than the real one, as it is in PbTe and Bi₂Te₃.", "With spin–orbit coupling a gap in r²SCAN is usually too narrow, so it needn't be nearer the real one than the gap without."], "caution": "The crystal's structure or ground state is in some doubt; see the notes after the results.", "structure": {"cell": {"a": 9.31}, "sites": [["Zr", "12a", 0.375, 0, 0.25], ["Ni", "12b", 0.875, 0, 0.25], ["Bi", "16c", 0.0837, 0.0837, 0.0837]], "relaxed_in": "r²SCAN", "starting_structure": "a calculated one from the Open Quantum Materials Database"}, "values": {"electron_mass_mₑ": 0.57, "electron_density_of_states_mass_mₑ": 0.89, "effective_density_of_conduction_states_at_300_K_per_cm3": 2.1e+19, "conduction_bottom_at": "Γ", "distance_to_the_next_conduction_band_eV": 0.0, "hole_mass_mₑ": 1.5, "hole_density_of_states_mass_mₑ": 7.5, "effective_density_of_valence_states_at_300_K_per_cm3": 5.2e+20, "valence_top_at": "near k = (0.4, 0, 0)", "distance_to_the_next_valence_band_eV": 0.0}, "ground_state": {"method": "r²SCAN", "program": "dft", "energy_above_hull_meV_per_atom": 65, "magnetic_order": "none"}, "notes_on_the_results": {"notes": ["Two bands meet at the conduction bottom, to within 5 meV.", "Two bands meet at the valence top, to within 5 meV.", "The remaining notes are on the crystal's structure and ground state.", "The ground state's band edges weren't searched for again with spin–orbit coupling, so its gap with that may be too wide."]}, "run_times": {"this_property": ["r²SCAN single point with band energies, 2 runs (20 atoms, 4×4×4 k-mesh): 16 s (bands at 1 k-point) and 22 s (bands at 10 k-points) on 4 vCPUs (AMD EPYC).", "r²SCAN single point with band energies, 5 runs (20 atoms, 4×4×4 k-mesh): from 20 s (bands at 61 k-points) to 2.5 min (bands at 320 k-points) on 16 vCPUs (AMD EPYC), summing to 6.8 min.", "BoltzTraP2, band interpolation and Boltzmann transport (20 atoms, 7 bands, 311 irreducible k-points): 6 s on 4 vCPUs (Intel Xeon).", "Together these used 1.9 vCPU-hours."]}}